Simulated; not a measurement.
{"material": "amorphous Al₆₀P₂₈B₁₂ oxide", "family": "silicate glasses and oxynitrides", "design": {"base": "Al", "second": "P", "second_percent": 28, "third": "B", "third_percent": 12, "fourth": null, "fourth_percent": 0, "nitrogen": 0}, "nominal_atomic_percent": {"Al": 21.58, "B": 4.32, "O": 64.03, "P": 10.07}, "method": "One cell of this glass, which learned potentials quenched from the melt and DFT then relaxed. One cell's values scatter about the glass's. Springs kept the hot anions from pairing. So fast a quench leaves more disorder than a real glass has, and the composition may really crystallise or unmix. VASP then calculated the cells in r²SCAN+rVV10 at one k-point, without spin. A cell counts as relaxed if no force is over 0.15 eV/Å. A learned potential proposes how the ions follow a strain or a field, and directions in which it slides are pinned. That can leave one cell's modulus a fifth too high. The moduli are Voigt's averages, an upper bound. Neighbours are counted within 1.32 times the cation's usual distance to its three nearest anions, and their means are over the cations. The mean bond length averages each kind of bond's median. The formation energy is from the elements' crystals and molecules, whose runs had their own cutoff and k-meshes, with no correction. The electrons' responses are plain r²SCAN's. The spectrum is of independent electrons on a finer mesh, with the empty bands raised by HSE06's shift. Tauc's line is fitted where α is 30,000 to 200,000 per cm, and no gap is given where it ends well below the cells' lowest transitions. The index is at 633 nm, from ε∞ in a finite field, with that spectrum's dispersion.", "check_against_measurements": {"summary": "Against measurements on dense films and bulk glasses of oxides and oxynitrides, this method's mean error, and its root-mean-square error in a change, were: density 1% low and 5% (45 cases); Young's modulus 18% low and 21% (29 cases); index 1% high and 3% (34 cases); dielectric constant κ 3% low and 37% (76 cases); Tauc gap 13% low and 23% (31 cases, and 1 with no value). Over amorphous materials of all sorts, they were 1% high and 2% for 50 bond lengths, and 1% high and 13% for 53 coordination numbers. No formation energy or thermal conductivity was compared.", "properties": {"density": {"bar": "met", "least_change_taken_as_resolved": "12%"}, "Young's modulus": {"bar": "missed, with an error in a change of 21% (23% among films), against a bar of 11% and 64% for predicting no change", "least_change_taken_as_resolved": "26%"}, "refractive index": {"bar": "missed, with an error in a change of 4.1% among films, against a bar of 3.5% and 19% for predicting no change", "least_change_taken_as_resolved": "7%"}, "dielectric constant κ": {"bar": "missed, with an error in a change of 37% (45% among films), against a bar of 15% and 90% for predicting no change", "least_change_taken_as_resolved": "57%"}, "Tauc gap": {"bar": "missed, with an error in a change of 23%, against a bar of 9% and 39% for predicting no change", "least_change_taken_as_resolved": "26%"}, "mean bond length": {"bar": "missed, with an error in a change of 2.7% among films, against a bar of 2% and 22% for predicting no change", "least_change_taken_as_resolved": "4%"}, "mean coordination number": {"bar": "missed, with an error in a change of 13% (15% among films), against a bar of 10% and 69% for predicting no change", "least_change_taken_as_resolved": "17%"}}}, "atoms_in_the_cell": {"Al": 22, "B": 4, "O": 64, "P": 10}, "density_g_per_cm3": 2.675, "youngs_modulus_gpa": 94.24, "mean_coordination": 4.139, "mean_bond_length_angstrom": 1.679, "formation_energy_ev_per_atom": -2.907, "static_dielectric_constant": 5.28, "refractive_index": 1.561, "tauc_gap_ev": 6.834, "bulk_modulus_gpa": 66.257, "shear_modulus_gpa": 37.31, "electronic_dielectric_constant": 2.408, "hse06_gap_between_levels_at_gamma_ev": 5.484, "failures": [], "structure_from_the_learned_potential": {"cubic_cell_side_angstrom": 10.694, "positions_angstrom": {"Al": [[10.641, 5.803, 5.73], [1.134, 1.091, 4.518], [1.883, 4.885, 7.889], [0.391, 1.915, 1.403], [10.435, 10.473, 7.248], [2.577, 4.126, 5.072], [2.905, 9.083, 3.595], [0.794, 5.763, 0.009], [4.261, 8.492, 9.236], [6.44, 1.89, 4.333], [10.543, 9.875, 3.152], [7.883, 9.728, 4.646], [2.548, 3.087, 2.393], [7.74, 2.698, 1.133], [4.457, 5.422, 2.775], [7.687, 0.51, 9.09], [7.267, 5.608, 10.016], [8.903, 1.809, 3.552], [2.259, 1.844, 6.94], [1.998, 3.163, 10.004], [8.242, 8.453, 1.684], [9.815, 1.905, 9.422]], "B": [[7.752, 8.263, 9.059], [10.529, 9.784, 0.578], [8.9, 4.416, 4.355], [8.136, 5.44, 2.001]], "O": [[5.533, 10.234, 6.635], [0.083, 0.032, 1.55], [9.397, 3.175, 4.485], [10.164, 0.663, 4.089], [0.444, 5.969, 3.95], [7.47, 7.334, 9.988], [9.356, 0.583, 8.358], [9.038, 5.271, 5.388], [2.454, 7.378, 3.486], [8.221, 5.121, 8.603], [6.12, 9.478, 4.358], [9.372, 9.13, 0.474], [4.675, 4.528, 1.261], [7.818, 8.012, 5.459], [6.237, 1.206, 8.311], [4.935, 0.989, 4.651], [2.552, 8.245, 9.036], [8.389, 6.735, 1.822], [7.667, 4.667, 0.853], [8.276, 1.71, 10.296], [0.418, 7.253, 9.814], [0.248, 8.171, 2.684], [7.323, 9.531, 9.151], [2.107, 2.449, 5.278], [3.577, 5.549, 7.817], [5.439, 5.311, 4.258], [4.121, 3.929, 5.87], [3.884, 1.286, 7.332], [0.635, 1.842, 10.241], [1.948, 3.075, 8.118], [0.445, 9.122, 8.105], [10.269, 7.479, 6.152], [4.058, 2.276, 1.957], [9.427, 2.344, 1.828], [10.678, 5.414, 7.805], [1.281, 6.202, 1.612], [5.001, 7.001, 2.317], [1.541, 10.109, 3.873], [6.46, 3.336, 5.397], [1.93, 4.957, 9.679], [6.503, 8.892, 1.62], [5.131, 7.444, 8.102], [10.056, 4.83, 10.205], [0.967, 9.576, 10.466], [3.743, 9.491, 5.1], [4.619, 8.139, 0.173], [7.741, 0.815, 4.772], [1.405, 1.912, 2.927], [1.599, 5.124, 6.095], [5.663, 5.293, 9.26], [1.521, 3.454, 1.046], [5.871, 5.442, 6.747], [4.511, 10.178, 8.907], [9.238, 9.688, 6.206], [8.261, 4.749, 3.147], [3.006, 4.485, 3.399], [3.749, 2.844, 10.244], [4.09, 9.317, 2.303], [8.762, 9.383, 3.149], [9.755, 3.216, 8.305], [6.06, 2.589, 0.405], [7.186, 2.208, 2.793], [1.022, 0.659, 6.483], [8.531, 7.858, 7.916]], "P": [[1.063, 6.917, 2.952], [9.662, 4.68, 8.71], [8.941, 8.138, 6.454], [1.087, 8.514, 9.329], [5.062, 10.224, 5.108], [5.487, 4.489, 5.534], [5.08, 8.356, 1.613], [5.015, 0.437, 7.851], [5.01, 5.915, 8.036], [4.673, 3.044, 0.759]]}}, "structure_relaxed_by_dft": {"cubic_cell_side_angstrom": 10.695, "positions_angstrom": {"Al": [[10.647, 5.807, 5.738], [1.13, 1.092, 4.521], [1.887, 4.884, 7.891], [0.391, 1.914, 1.406], [10.421, 10.478, 7.241], [2.577, 4.122, 5.069], [2.91, 9.084, 3.61], [0.79, 5.767, 0.008], [4.252, 8.49, 9.234], [6.442, 1.892, 4.336], [10.546, 9.877, 3.153], [7.897, 9.725, 4.646], [2.543, 3.086, 2.397], [7.737, 2.701, 1.137], [4.463, 5.421, 2.774], [7.68, 0.518, 9.094], [7.263, 5.6, 10.011], [8.906, 1.811, 3.555], [2.256, 1.841, 6.944], [2.002, 3.163, 10.003], [8.235, 8.457, 1.678], [9.812, 1.906, 9.424]], "B": [[7.744, 8.261, 9.052], [10.528, 9.784, 0.575], [8.91, 4.418, 4.365], [8.143, 5.445, 2.003]], "O": [[5.539, 10.247, 6.639], [0.086, 0.033, 1.548], [9.414, 3.174, 4.488], [10.162, 0.66, 4.089], [0.445, 5.985, 3.961], [7.461, 7.326, 9.977], [9.346, 0.591, 8.355], [9.043, 5.273, 5.403], [2.45, 7.381, 3.474], [8.225, 5.119, 8.601], [6.136, 9.463, 4.375], [9.365, 9.136, 0.469], [4.685, 4.526, 1.263], [7.837, 7.995, 5.439], [6.227, 1.212, 8.317], [4.946, 0.974, 4.645], [2.543, 8.26, 9.006], [8.392, 6.743, 1.819], [7.67, 4.665, 0.851], [8.273, 1.715, 10.298], [0.426, 7.255, 9.807], [0.244, 8.176, 2.685], [7.329, 9.539, 9.142], [2.111, 2.446, 5.281], [3.579, 5.534, 7.82], [5.438, 5.318, 4.257], [4.12, 3.933, 5.86], [3.875, 1.276, 7.339], [0.634, 1.844, 10.241], [1.949, 3.075, 8.122], [0.421, 9.136, 8.117], [10.279, 7.481, 6.163], [4.055, 2.279, 1.962], [9.426, 2.341, 1.829], [10.678, 5.408, 7.8], [1.254, 6.199, 1.618], [5.001, 6.994, 2.303], [1.544, 10.11, 3.88], [6.459, 3.343, 5.392], [1.926, 4.959, 9.681], [6.496, 8.884, 1.61], [5.12, 7.438, 8.106], [10.059, 4.835, 10.199], [0.975, 9.568, 10.47], [3.763, 9.476, 5.107], [4.59, 8.154, 0.178], [7.742, 0.812, 4.768], [1.397, 1.915, 2.932], [1.604, 5.122, 6.095], [5.667, 5.28, 9.249], [1.522, 3.451, 1.045], [5.859, 5.441, 6.744], [4.515, 10.173, 8.906], [9.232, 9.682, 6.199], [8.272, 4.752, 3.149], [3.011, 4.483, 3.398], [3.753, 2.848, 10.249], [4.097, 9.311, 2.32], [8.763, 9.388, 3.139], [9.754, 3.216, 8.31], [6.057, 2.582, 0.415], [7.184, 2.222, 2.798], [1.016, 0.66, 6.486], [8.515, 7.854, 7.898]], "P": [[1.057, 6.922, 2.952], [9.663, 4.68, 8.707], [8.944, 8.129, 6.446], [1.085, 8.519, 9.322], [5.078, 10.214, 5.113], [5.485, 4.492, 5.529], [5.073, 8.352, 1.61], [5.01, 0.437, 7.856], [5.006, 5.91, 8.036], [4.675, 3.044, 0.762]]}}, "run_times": ["melt and quench on the learned potential PET-MAD-S 1.6 (with VASP's single points, to correct its pressure), 6 runs (100 atoms): 6,182 to 11,534 s each on 4 vCPUs (AMD EPYC).", "r²SCAN+rVV10 relaxation in VASP, 6 runs (100 atoms): 231 to 544 s each on 16 vCPUs (AMD EPYC, Intel Xeon).", "r²SCAN response to a field in VASP, 4 runs (100 atoms): 607 to 1,671 s each on 16 vCPUs (AMD EPYC, Intel Xeon).", "r²SCAN+rVV10 force constants in VASP, 4 runs (100 atoms): 357 to 734 s each on 16 vCPUs (AMD EPYC, Intel Xeon).", "r²SCAN+rVV10 elastic constants in VASP, 6 runs (100 atoms): 595 to 1,905 s each on 16 vCPUs (AMD EPYC, Intel Xeon).", "HSE06 levels in VASP, 4 runs (100 atoms): 99 to 149 s each on 16 vCPUs (AMD EPYC, Intel Xeon).", "r²SCAN optical spectrum in VASP, 4 runs (100 atoms): 393 to 550 s each on 16 vCPUs (AMD EPYC, Intel Xeon)."]}